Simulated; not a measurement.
{"step": "Co(C2H5)Cl* → Co(C2H4)Cl* + H*", "face": "CoAl(110)", "about": "Part of a network of reactions for the thermal atomic layer deposition of CoAl on itself. The slab was cut from the crystal at rev-vdW-DF2's lattice (a = 2.839 Å), and is 6.2 Å thick, with its lowest 50% of atoms held and Al and Co outermost. It's the face that NiAl and RhAl have lowest in rev-vdW-DF2, and its surface energy is 5% above that of CoAl's own lowest, (210), at the middle of the film's range of chemical potentials. In rev-vdW-DF2's tests of this slab with Cl, CO and an adatom, a finer k-mesh than the energies' moved an energy of adsorption by up to 0.02 eV (0.8%), a wider cell (where the site was the same) by 0.006 eV (0.3%), and more held layers by 0.04 eV (1.9%), where the percentages are of those energies' mean size. The clean slab has no moment in rev-vdW-DF2, but r²SCAN+rVV10 has a magnetic state that is 41 meV an atom lower, which isn't used.", "method": "Plane-wave PAW DFT in our DFT code. rev-vdW-DF2 made the structures and vibrations, from starts that learned potentials proposed, and r²SCAN+rVV10, optB88-vdW and RPBE are single points on those structures. optB88-vdW is close kin to rev-vdW-DF2, so their agreement shows little, and RPBE has no dispersion, so it binds large fragments too weakly. A star marks what is adsorbed. Each fragment is alone in its cell on a clean face, where a film that grows is crowded and rough. Energies are electronic, with no zero-point energy unless they say so. The slab is Al32Co32, with its lowest 32 atoms held, in a cell of 0.91 nm² by 22.5 Å, with a dipole correction. Its k-mesh is 2×2 shifted for structures and 3×3 shifted for energies, which are extrapolated from a Gaussian smearing of 0.2 eV. Each energy had a search for lower electronic states. rev-vdW-DF2's also tested for a magnet, and the other methods have spin only where it found one. Wavenumbers are with the slab held still, so by the reduced mass the stretch of a bond to one of its atoms is too low, by up to about half where that atom is much the lighter. Reactants and products are each at their lowest found, and apart, from runs that aren't among those timed here. Atoms count as bonded within 1.22 times the sum of their covalent radii plus 0.1 Å, and hollows of different stacking aren't told apart.", "search": "The learned potential PET-MAD began 18 scans and 40 guesses with the bonds half made, and refined the lowest, which it also tried at 24 other places. Another learned potential climbed from 32 copies of the lowest tops. DFT tried 3 of the lowest paths, and a lower one may exist. Moves between sites and conformers are taken to be faster than the step. One calculator jumped between all these structures, which is the likely cause of any warning on its trajectory's energy.", "known_errors": ["Against 15 barriers of small molecules on Ru, Rh, Ir and NiAl, derived from measurements (three are those of functionals that match molecular beams, one of them RPBE), the mean absolute error was 0.41 eV (46% of the mean size) in rev-vdW-DF2, 0.50 (55%) in r²SCAN+rVV10, 0.35 (39%) in optB88-vdW and 0.16 (18%) in RPBE. On average rev-vdW-DF2 put the 7 from the gas 0.56 eV (77%) too low, the 5 splittings on the surface 0.29 eV (31%) too low and the 3 recombinations 0.28 eV (22%) too high. In rev-vdW-DF2, 29 differences between them of over 0.2 eV (0.87 on average) were 58% off, and 86% had the right sign. So rev-vdW-DF2 missed our pass mark (0.2 eV and 25%, with differences under 50% off and 85% right in sign). RPBE met it. Trends between faces are barely tested. No measured case had a halogen, a precursor or a large ligand, or was on Mo or a silicide.", "In all 26 whole reactions that were checked against tabulated enthalpies (of metal halides, carbonyls and RuO₄), all four methods put the way from the gaseous precursor to the film too far uphill, by a mean 1.6 to 1.9 eV a molecule (47% to 57% of the mean size). Their spread doesn't show this error, and how it's shared among the steps is unknown.", "A random 162 steps were searched again on PET-MAD alone, about three times as hard and from another seed. In rev-vdW-DF2 its top was over 0.1 eV lower (about 14% of a typical barrier) in 24, and that much higher in 11. Only 10 of the lower ones were converged saddles that lead to the products, and those were at most 0.5 eV lower.", "As a test of the program alone, VASP made r²SCAN+rVV10 single points on the same structures for 1099 steps of smaller fragments without spin. Its barriers differed from our DFT code's by a mean 0.004 eV (0.6% of their mean size), and by at most 0.03."], "outcome": "The top is a saddle that was converged on DFT's forces, with a negative curvature along its mode. DFT relaxations from its two sides gave the structures before and after it. Those could stop at 0.05 eV/Å, so either may be a shelf and no true minimum.", "top_above_the_reactants_eV": {"rev-vdW-DF2": 0.43, "optB88-vdW": 0.58, "RPBE": 0.82}, "reaction_energy_eV": {"rev-vdW-DF2": -0.7, "optB88-vdW": -0.45, "RPBE": 0.05, "signs": "differ, but only by RPBE's"}, "rates": {"about": "By transition-state theory, at kT/h over the highest in free energy of the top and the two sides, with no tunnelling, diffusion or count of equivalent paths. Where two fragments meet, a constant is per site, and is to be multiplied by both coverages. The adsorbate's atoms vibrate harmonically on a rigid slab, with imaginary modes and those under 50 cm⁻¹ raised to that, which understates the entropy of what is loosely bound.", "°C": [200, 300, 400], "forward": {"rev-vdW-DF2_zero_point_change_to_the_top_eV": -0.11, "rev-vdW-DF2_prefactor_over_the_top_at_300_°C_per_s": "1.5e+11", "log10_rate_constant_per_s": {"rev-vdW-DF2": [7.8, 8.4, 8.8], "r²SCAN+rVV10": [10.7, 10.8, 10.9], "optB88-vdW": [6.2, 7.1, 7.7], "RPBE": [3.6, 4.9, 5.9], "range": [7.1, 5.9, 5.0], "range_without_RPBE": [4.5, 3.7, 3.2]}}, "backward": {"rev-vdW-DF2_zero_point_change_to_the_top_eV": 0.05, "rev-vdW-DF2_prefactor_over_the_top_at_300_°C_per_s": "3.6e+13", "log10_rate_constant_per_s": {"rev-vdW-DF2": [1.0, 3.2, 4.8], "r²SCAN+rVV10": [0.1, 2.5, 4.2], "optB88-vdW": [2.1, 4.1, 5.6], "RPBE": [4.8, 6.3, 7.5], "range": [4.7, 3.8, 3.3], "range_without_RPBE": [2.0, 1.6, 1.4]}}}, "in_rev-vdW-DF2": {"apart": {"Co(C2H5)Cl*": "Co to 2 Al and 2 Co; Cl to 1 Co", "Co(C2H4)Cl*": "Co to 2 Al and 2 Co; C to 1 Co; C to 1 Al and 2 Co; H to 1 Co; Cl to 1 Co", "H*": "H to 2 Co"}, "along_the_path": {"before": {"eV_against_the_top_on_the_structures_mesh": -0.42, "parting_C5–H7_Å": 1.16, "bonded": "Co to 2 Al and 2 Co; C to 1 Co; H to 1 Co; Cl to 1 Co"}, "top": {"eV_against_the_top_on_the_structures_mesh": 0.0, "parting_C5–H7_Å": 1.67, "bonded": "Co to 2 Al and 2 Co; C to 1 Co; H to 1 Co; Cl to 1 Co"}, "after": {"eV_against_the_top_on_the_structures_mesh": -0.68, "parting_C5–H7_Å": 2.88, "bonded": "Co to 2 Al and 2 Co; H to 1 Al and 1 Co; Cl to 1 Co"}}, "at_the_top": {"bonds_to_the_slab_Å": {"Co1–Al(s)": [2.26, 2.43], "Co1–Co(s)": [2.51, 2.64], "C2–Co(s)": [2.22], "H3–Co(s)": [1.81], "Cl9–Co(s)": [2.29]}, "own_bonds_Å": {"Co1–C2": 1.97, "C2–H3": 1.15, "C2–H4": 1.09, "Co1–C5": 2.01, "C2–C5": 1.44, "C5–H6": 1.1, "Co1–H7": 1.48, "C5–H8": 1.09, "Co1–Cl9": 2.2}, "bader_charge_e": -1.03, "bader_charges_e": {"Co1": -0.21, "C2": -0.24, "H3": -0.02, "H4": 0.04, "C5": -0.1, "H6": 0.04, "H7": -0.06, "H8": 0.04, "Cl9": -0.52}, "work_function_eV": {"clean": 5.0, "with_it": 4.53}, "d_band_centre_of_the_bonded_atoms_when_clean_eV": -0.72, "moment_of_the_cell_μB": 0.78, "largest_move_of_a_slab_atom_Å": 0.24, "wavenumbers_cm-1": "730i 72 92 105 162 169 186 196 227 293 466 497 507 691 862 866 1040 1056 1124 1158 1333 1427 1951 2396 2993 3037 3069", "structure_Å": "Co1 0.00 0.00 1.64; C2 1.23 -1.42 2.22; H3 2.20 -1.75 1.69; H4 0.70 -2.30 2.59; C5 1.39 -0.26 3.06; H6 2.35 0.26 3.04; H7 0.98 1.02 2.07; H8 0.91 -0.24 4.04; Cl9 -1.74 1.24 2.20; Al(s) 0.95 1.08 -0.11; Al(s) -0.86 -1.45 -0.12; Co(s) -1.59 0.95 -0.07; Co(s) 1.61 -1.34 0.03"}}, "doubts": ["Some of these results are doubtful; see the notes after them."], "notes_on_the_results": {"doubts": ["Co(C2H5)Cl* has a moment, but r²SCAN+rVV10 would make the whole slab a magnet. So that method ran without spin, and its energy includes rev-vdW-DF2's change with spin, of -0.36 eV.", "Co(C2H5)Cl* had the program's warning on its electronic state: unconfirmed state.", "The top has a moment, but r²SCAN+rVV10 would make the whole slab a magnet. So that method ran without spin, and its energy includes rev-vdW-DF2's change with spin, of -0.01 eV.", "The top had the program's warning on its electronic state: unconfirmed state."]}, "run_times": ["a search for a fragment's poses with the learned potential PET-MAD (73 atoms): 304 s on 16 vCPUs (AMD EPYC).", "a search for a step's saddles with the learned potential PET-MAD (73 atoms): 846 s on 16 vCPUs (AMD EPYC).", "rev-vdW-DF2 search for a saddle and its ends in our DFT code, with the learned potential PET-MAD choosing the steps, 2 runs (73 atoms): 629 to 1,291 s each on 16 vCPUs (AMD EPYC).", "rev-vdW-DF2 relaxation of a slab in our DFT code (64 atoms): 17 s on 16 vCPUs (AMD EPYC).", "rev-vdW-DF2 single point on a slab in our DFT code, with a search for lower electronic states, 4 runs (64 to 73 atoms): 11 to 2,398 s each on 16 vCPUs (AMD EPYC, Intel Xeon).", "r²SCAN+rVV10 single point on a slab in our DFT code, with a search for lower electronic states, 2 runs (64 to 73 atoms): 62 to 102 s each on 16 vCPUs (AMD EPYC).", "optB88-vdW single point on a slab in our DFT code, with a search for lower electronic states, 2 runs (64 to 73 atoms): 23 to 709 s each on 16 vCPUs (AMD EPYC, Intel Xeon).", "RPBE single point on a slab in our DFT code, with a search for lower electronic states, 2 runs (64 to 73 atoms): 15 to 389 s each on 16 vCPUs (AMD EPYC).", "searches for saddles and their ends with a learned potential, and not DFT (73 atoms): 28 s on one shared H100.", "rev-vdW-DF2 force constants of an adsorbate by finite differences in our DFT code, 2 runs (73 atoms): 1,272 to 1,658 s each on 16 vCPUs (Intel Xeon)."]}